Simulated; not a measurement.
{"formula": "AgCuGa2Se4", "space_group": "I-4", "property": "quasiparticle band gap", "method": {"name": "G₀W₀ from r²SCAN with the DFT code's correction for the incomplete basis, without phonons or spin–orbit coupling, but for the values that name the coupling", "program": "The DFT code, with the basis correction from", "known_error": "In our tests on 40 compounds of Cu, G₀W₀ from r²SCAN with the basis correction and the self-energy's diagonal alone missed 26 measured band gaps by 0.3 eV on average (by 14% in the median) and by 0.8 at worst, and was too wide in 6 and too narrow in 20. It lay from 0.19 eV below to 0.78 eV above the 14 measured optical gaps, which excitons can lower, and differed from them by 7% in the median. Spin–orbit coupling was included in those tests."}, "notes": ["For the gap with spin–orbit coupling, each band edge is moved as the coupling moves it in r²SCAN."], "values": {"band_gap_eV": 1.35, "gap_type": "direct", "valence_top_at": "Γ", "conduction_bottom_at": "Γ", "least_direct_gap_eV": 1.35, "numerical_error_eV": 0.25, "quasiparticle_weight_at_valence_top": 0.71, "quasiparticle_weight_at_conduction_bottom": 0.78, "gap_between_the_same_states_in_r²SCAN_eV": 0.58, "gap_between_the_same_states_with_bare_exchange_eV": 8.4, "band_gap_with_spin_orbit_eV": 1.33, "least_direct_gap_with_spin_orbit_eV": 1.33}, "structure": {"cell": {"a": 5.785, "c": 11.144}, "sites": [["Ag", "2a", 0, 0, 0], ["Cu", "2c", 0, 0.5, 0.25], ["Ga", "2b", 0, 0, 0.5], ["Ga", "2d", 0, 0.5, 0.75], ["Se", "8g", 0.2352, 0.2361, 0.3682]], "relaxed_in": "r²SCAN", "starting_structure": "a calculated one from the Materials Project"}, "ground_state": {"method": "r²SCAN", "program": "dft", "energy_above_hull_meV_per_atom": 11, "band_gap_eV": 0.58, "magnetic_order": "none"}, "notes_on_the_results": {"notes": ["On 128 k-points, with the screening and the empty bands cut off at 100 eV, G₀W₀'s gap is an unconverged 0.98 eV between the final edge states. Extrapolating the mesh, from 64 and 128 points, changes that by +0.05 eV. The DFT code's own correction for the incomplete basis, taken from two further runs on that finer mesh, one without it and one with it and with the program's own choice of bands and screening cutoff, changes it by +0.32 eV. The numerical error is about ±0.25 eV, mostly from the basis. The basis's share of that error isn't measured for this crystal, but is taken as 40% of the correction, and at least 0.25 eV.", "The compact d levels of Ag and Cu converge very slowly with the basis in GW, so where they form a band edge, the gap rests on the DFT code's correction for that basis, and may be off by a few tenths of an eV.", "As is usual, this G₀W₀ takes only the self-energy's diagonal, and linearises the quasiparticle equation. The weights Z are from the runs without the basis correction.", "The DFT code gives the quasiparticle levels and their correction for the basis, and our own scripts extrapolate them in k-points and interpolate them onto a denser mesh of k-points."]}, "run_times": {"this_property": ["G₀W₀@r²SCAN quasiparticle energies with their ground state (8 atoms, 32 k-points, 487 bands, 100 eV screening cutoff): 39 s on 4 vCPUs (AMD EPYC).", "G₀W₀@r²SCAN quasiparticle energies with their ground state (8 atoms, 4×4×4 k-mesh, 487 bands, 100 eV screening cutoff): 34 s on 16 vCPUs (AMD EPYC).", "G₀W₀@r²SCAN quasiparticle energies with their ground state (8 atoms, 128 k-points, 487 bands, 100 eV screening cutoff): 40 s on 60 vCPUs (Intel Xeon).", "r²SCAN single point with band energies, 3 runs (8 atoms, 128 k-points): from 10 s (bands at 1 k-point) to 13 s (bands at 12 k-points) on 4 vCPUs (AMD EPYC), summing to 36 s.", "G₀W₀@r²SCAN quasiparticle energies without the basis correction, with their ground state (8 atoms, 128 k-points, 487 bands, 100 eV screening cutoff): 3.3 min on 4 vCPUs (Intel Xeon).", "G₀W₀@r²SCAN quasiparticle energies with the basis correction, with their ground state (8 atoms, 128 k-points, 318 bands, 100 eV screening cutoff): 4.3 min on 4 vCPUs (Intel Xeon).", "r²SCAN+SOC single point with band energies (8 atoms, 75 k-points, with a search for the band edges over many further k-points): 21 s on 16 vCPUs (AMD EPYC).", "Together these used 90 vCPU-minutes."]}}